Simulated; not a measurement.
{"formula": "CuHgInTe3", "space_group": "Cm", "property": "surface energy and work function", "of": {"face": "(2 0 -1)", "terminations": ["half a plane of Hg, with Te at 1.55 Å beneath it as cut", "half a plane of Hg, with Te at 0.24 Å beneath it as cut"]}, "method": {"name": "r²SCAN+rVV10 on a slab", "program": "dft", "known_error": "In our r²SCAN tests, work functions were 0.2 eV too low on average and up to 0.7 (37 faces of 16 crystals), and five elements' mean surface energies within 21% of measurement; compounds' are untested."}, "notes": ["The surface stress is rough: in our test on one face of a metal, it went from 0.8 to 1.9 N/m with the mesh and the thickness.", "The cut leaves half of one plane on each side, and a face that ends in a whole plane can have very different values.", "The cut breaks 6.1 Hg–Te (2.79 to 2.88 Å) and 3.0 Cu–Te (2.58 Å) bonds per nm², for the two new faces together.", "The slab's two sides differ, so its energy and stress are their means, and any pair of numbers is in the order of the terminations.", "The slab is bare and stoichiometric. A learned potential (PET-OMat) chose its cut and starting positions, from which r²SCAN+rVV10 relaxed it, with its middle held. A reconstruction may have been missed, and no other thickness was tried.", "The values leave out spin–orbit coupling.", "The remaining notes are on the crystal's structure and ground state.", "r²SCAN+rVV10 puts Cu's and Ag's filled d levels too high, so such a compound's gap is typically 0.6 to 1.1 eV too narrow, and can close."], "caution": "Some of these results are doubtful; see the notes after them.", "values": {"mean_surface_energy_J_per_m2": 0.42, "work_function_eV": null, "mean_tensile_surface_stress_averaged_over_directions_N_per_m": 0.1, "outer_atoms_move_out_from_slab_middle_A": [{"Hg": -1.24}, {"Hg": -1.12}]}, "structure": {"cell": {"a": 14.804, "b": 4.451, "c": 6.318, "beta": 115.28}, "sites": [["Cu", "2a", 0, 0, 0], ["Hg", "2a", 0.3403, 0, 0.3237], ["In", "2a", 0.6626, 0, 0.6389], ["Te", "2a", 0.1544, 0, 0.9096], ["Te", "2a", 0.5006, 0, 0.2007], ["Te", "2a", 0.845, 0, 0.605]], "relaxed_in": "r²SCAN+rVV10", "starting_structure": "a calculated one, made by putting other elements into a structure from the Materials Project or the Crystallography Open Database and relaxing it with the learned potential PET-OMat", "slab": {"atoms": 36, "thickness_A": 17.1, "surface_cell": {"a": 7.73, "b": 8.9, "gamma": 106.7}}}, "ground_state": {"method": "r²SCAN+rVV10", "program": "dft", "energy_above_hull_meV_per_atom": 4, "magnetic_order": "none"}, "notes_on_the_results": {"notes": ["The crystal has next to no gap, but the slab has one of 0.22 eV, and its Fermi level is taken at the middle of that. So its levels are unreliable, and aren't given as values.", "Relaxing moves Hg atoms by up to 1.3 Å, so the values are of a face that has rearranged, and may no longer end as it was cut.", "Another cut of this face gives 0.47 J/m², as the mean of its two sides."]}, "run_times": {"this_property": ["The learned potential PET-OMat, first guess at the structure, which DFT may not use (6 atoms): 9 s on 4 vCPUs (AMD EPYC).", "The learned potential PET-OMat, screening and relaxations of candidate slabs, 3 runs (at most 112 atoms): from 36 s (1 face) to 3.7 min (14 faces) on 16 vCPUs, summing to 5.3 min.", "r²SCAN+rVV10 relaxation in a fixed cell, 3 runs (cell with vacuum): from 30 s (12 atoms, 54 k-points, 5 steps) to 3.6 min (36 atoms, 25 k-points, 10 steps) on 16 vCPUs, summing to 6.4 min.", "r²SCAN+rVV10 relaxation in a fixed cell, 2 runs (cell with vacuum): 5 s (12 atoms, 54 k-points, 4 steps) and 9 s (36 atoms, 25 k-points, 7 steps) on one H100 GPU.", "r²SCAN+rVV10 single point, 4 runs: from 5 s (6 atoms, 1,350 k-points) to 7 s (36 atoms, 49 k-points, cell with vacuum) on one H100 GPU, summing to 25 s.", "r²SCAN+rVV10 single point, 3 runs: from 63 s to 3.0 min (both of those: 12 atoms, 117 k-points, cell with vacuum) on 4 vCPUs (Intel Xeon), summing to 7.0 min.", "r²SCAN+rVV10 single point (36 atoms, 49 k-points, cell with vacuum): 2.6 min on 16 vCPUs (AMD EPYC).", "r²SCAN+rVV10 single point with band energies (30 atoms, 45 k-points, bands at 17 k-points, cell with vacuum): 7 s on one H100 GPU.", "r²SCAN+rVV10 single point with band energies, 2 runs (36 atoms, 49 k-points, bands at 20 k-points, cell with vacuum): 3.4 to 3.8 min each on 16 vCPUs (AMD EPYC).", "Together these used 6.2 vCPU-hours and 46 s of an H100.", "These runs were for 5 cuts of its faces together."]}}